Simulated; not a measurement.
{"formula": "BaYBS4", "space_group": "P2_1/m", "property": "large polarons", "method": {"name": "r²SCAN, by Fröhlich's model and Feynman's solution of it, from the band masses, the Born charges and the vibrations at Γ", "program": "dft", "known_error": "In our tests on six simple semiconductors and halides, the electrons' coupling lay within 20% of the value that follows from measurements in five (listed by Devreese, arXiv:cond-mat/0004497) and was half of it in CuCl (whose measured phonon we took from memory), and holes, edges of d or f bands and compounds of Pb, Bi or Po weren't tested."}, "notes": ["Masses are in electron masses, at the polar phonons' energy from each band edge, and α is the Fröhlich coupling. The model leaves out short-range forces, which can trap a carrier whatever its α.", "Here k is in the reciprocal vectors of the cell that is given.", "The remaining notes are on the crystal's structure and ground state.", "The gap in r²SCAN is typically 20 to 30% too narrow, by our tests."], "caution": "Some of these results are doubtful; see the notes after them.", "structure": {"cell": {"a": 6.126, "b": 6.415, "c": 8.344, "beta": 108.53}, "sites": [["Ba", "2e", 0.2181, 0.25, 0.4262], ["Y", "2e", 0.2715, 0.25, 0.9491], ["B", "2e", 0.7096, 0.25, 0.8168], ["S", "2e", 0.8937, 0.25, 0.0534], ["S", "2e", 0.8946, 0.25, 0.6628], ["S", "4f", 0.4916, 0.5098, 0.2249]], "relaxed_in": "r²SCAN", "starting_structure": "a calculated one from the Alexandria database"}, "values": {"electron_frohlich_coupling": null, "electron_polaron_binding_meV": null, "electron_polaron_mass_m_e": null, "hole_frohlich_coupling": null, "hole_polaron_binding_meV": null, "hole_polaron_mass_m_e": null, "mean_longitudinal_polar_phonon_meV": null}, "ground_state": {"method": "r²SCAN", "program": "dft", "energy_above_hull_meV_per_atom": 35, "magnetic_order": "none"}, "notes_on_the_results": {"notes": ["A vibration at Γ is imaginary, at 80i cm⁻¹, so the crystal would distort. That vibration's kinetic energy is 74% S and 25% Y.", "ε∞ is 5.38. What follows is for the undistorted crystal, and leaves out any vibration that stays imaginary with the long wave's own field. By the others, 1/ε∞ − 1/ε₀, as a mean over directions, is 0.108. The longitudinal polar modes that screen most lie between 11 and 77 meV. One mean stands for them only roughly. Of all this, only ε∞ counts as a value.", "Electrons, at a point near k = (0.43, 0, −0.03): the conductivity mass is 0.81, and α uses ⟨√m⟩² = 0.89. Summed over the polar modes, α is 2.26, and with a mean phonon of 30 meV the length √(ħ/2mω) is 12.1 Å. The polaron is bound by 68.9 meV, and its mass is 1.3. With the band's anisotropy, the coupling is taken to add to the polaron's mass as α = 2.52 would in a round band. By direction and band, the masses run from about 0.58 to 2.3 or more, so one mass stands for them only roughly. None of these numbers for the electrons counts as a value, since the crystal would distort.", "Holes, at Γ: the conductivity mass is 0.78, and α uses ⟨√m⟩² = 1.1. Summed over the polar modes, α is 2.51, and with a mean phonon of 30 meV the length √(ħ/2mω) is 10.5 Å. The polaron is bound by 78.6 meV, and its mass is 1.8. With the band's anisotropy, the coupling is taken to add to the polaron's mass as α = 3.71 would in a round band. By direction and band, the masses run from about 0.31 to 4.0 or more, so one mass stands for them only roughly. None of these numbers for the holes counts as a value, since the crystal would distort."]}, "run_times": {"this_property": ["r²SCAN DFPT Γ-point phonons, permittivity and Born charges with their ground state (14 atoms, 60 k-points, further k-points of its own for the field's response): 1.7 min on 16 vCPUs (Intel Xeon).", "r²SCAN single point with band energies, 2 runs (14 atoms, 30 k-points): 13 s (bands at 105 k-points) and 31 s (bands at 197 k-points) on 16 vCPUs (Intel Xeon).", "r²SCAN single point with band energies (14 atoms, 30 k-points, bands at 1 k-point): 10 s on 4 vCPUs (Intel Xeon).", "Together these used 39 vCPU-minutes."]}}